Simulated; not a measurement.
{"formula": "Sc3Au2Al4", "space_group": "C2/m", "property": "Bader charges", "method": {"name": "r²SCAN, with Bader's analysis of the density", "program": "our DFT code", "known_error": "In our tests on over 100 crystals, our DFT code's and VASP's mean charges of an element differed by 0.01 e in the median, and by about 0.3 e at most, in perchlorates, where our DFT code's match a calculation with all the electrons."}, "notes": ["Sites are numbered by element in the order of the structure's list, and are given only where an element's atoms differ by 0.05 e or more.", "A Bader charge is not an oxidation state: in a salt it's usually smaller, and in an alloy it also counts how the atoms share the space.", "Our own script averages the atoms' charges, and gives any maximum of the density on a bond between two like atoms of a non-metal or metalloid to those atoms.", "Electrons between the atoms, as in an electride, count as an atom's unless the density has a maximum there.", "The values leave out spin–orbit coupling."], "structure": {"cell": {"a": 10.07, "b": 4.449, "c": 8.309, "beta": 116.94}, "sites": [["Sc", "2a", 0, 0, 0], ["Sc", "4i", 0.3334, 0, 0.3344], ["Au", "4i", 0.3906, 0, 0.7227], ["Al", "4i", 0.0446, 0, 0.3757], ["Al", "4i", 0.269, 0, 0.9325]], "relaxed_in": "r²SCAN", "starting_structure": "a calculated one from the Alexandria database"}, "values": {"mean_charges_e": {"Sc": 1.52, "Au": -2.73, "Al": 0.23}, "charges_of_unlike_sites_e": {"Al1": 0.53, "Al2": -0.07}, "mean_basin_volumes_Å3": {"Sc": 11.7, "Au": 32.6, "Al": 16.4}}, "ground_state": {"method": "r²SCAN", "program": "our DFT code", "energy_above_hull_meV_per_atom": 46, "magnetic_order": "none"}, "run_times": {"this_property": ["Our DFT code, r²SCAN single point with Bader charges (9 atoms, 576 k-points): 9 s on 16 vCPUs (AMD EPYC)."]}}